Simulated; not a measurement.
{"formula": "La2Pd3ZnGe4", "space_group": "P-4m2", "property": "optical response and colour of a metal", "method": {"name": "r²SCAN", "program": "dft", "known_error": "In our tests on 21 metals, its reflectance near 633 nm missed the measured one by 4 percentage points in the median, but by 19 to 28 in copper, TiN and AuAl₂, and in an earlier test by 38 in VN."}, "notes": ["The spectrum is that of independent particles, without local fields or spin–orbit coupling. The free electrons' damping isn't calculated, but taken as 0.1 eV. The transitions between bands are smeared by 0.1 eV, and their lifetimes, which would smooth peaks and dips, are left out.", "A reflectance is a flat surface's at normal incidence, and the colour is that of its mirror reflection in daylight. They and ε are means over polarisations. The film is free-standing and has that mean ε, and the sunlight is AM1.5G. The sphere is far smaller than the wavelength, and a value for a range is a mean over photon energy.", "r²SCAN misplaces the f levels of La, so the transitions from or to them are unreliable.", "The lowest plasmon is taken as the first energy at which ε₁ rises through zero with an ε₂ under 2, or under 5 if that zero is sharp. The strongest peak of energy loss can lie far higher. Over 8 eV ε₁ often grazes zero, so the plasmon can be many eV wide, and another zero could have counted. Its energy hasn't been tested against measurement."], "values": {"unscreened_plasma_energy_of_free_electrons_eV": 4.6, "least_unscreened_plasma_energy_over_polarisations_eV": 3.2, "polarisation_of_plasmon_and_onset": "across c", "lowest_plasmon_eV": 13.42, "interband_onset_eV": null, "reflectance_percent": {"450 nm": 45, "550 nm": 48, "633 nm": 46, "650 nm": 46}, "permittivity_at_633_nm": {"ε1": 1.9, "ε2": 15}, "interband_ε2": {"0.5 eV": 55, "0.75 eV": 33, "1 eV": 25, "1.25 eV": 18, "1.5 eV": 14, "2 eV": 15, "3 eV": 12, "5 eV": 7.7}, "colour_CIELAB": {"L*": 75, "a*": -2, "b*": 3, "C*": 3}, "sunlight_absorbed_by_an_opaque_piece_percent": 43, "daylight_through_a_10_nm_film_percent": 30, "width_of_hyperbolic_range_eV": 0.0, "absorption_of_a_small_sphere_in_water_um2_per_um3": {"400 to 700 nm": 18, "700 to 1350 nm": 7.9}, "mean_interband_ε2_from_800_to_2500_nm": 26}, "structure": {"cell": {"a": 4.338, "c": 10.365}, "sites": [["La", "2g", 0, 0.5, 0.2521], ["Pd", "1a", 0, 0, 0], ["Pd", "2g", 0, 0.5, 0.6247], ["Zn", "1b", 0.5, 0.5, 0], ["Ge", "1c", 0.5, 0.5, 0.5], ["Ge", "1d", 0, 0, 0.5], ["Ge", "2g", 0, 0.5, 0.8655]], "relaxed_in": "r²SCAN", "starting_structure": "a calculated one from the Alexandria database"}, "ground_state": {"method": "r²SCAN", "program": "dft", "energy_above_hull_meV_per_atom": 3, "magnetic_order": "none"}, "notes_on_the_results": {"notes": ["The free electrons' plasma energy is 4.60 eV (5.2 across c and 3.2 along c). The plasmon is given for light polarised across c, where the crystal conducts best. That polarisation's ε₁ first rises through zero at 1.77 eV, but with an ε₂ of 14 that is too damped to count as a plasmon. The lowest zero that is sharp, or has little loss, is the plasmon at 13.42 eV.", "For light polarised across c, the ε₂ of the transitions between bands is already over 1 at 0.3 eV, the lowest energy that is looked at, so no onset is given. A clear window, in which it stays under 1 just above the plasmon, is looked for only where the plasmon lies under 5 eV.", "At 633 nm, depending on the polarisation, it reflects 48% across c and 43% along c, a contrast of 5 points.", "The absorption of a small sphere of it in water has no strong, clear peak between 0.5 and 5 eV, but rises to 55 μm² per μm³ by 5 eV. The sphere's plasmon needs ε₁ near −3.5 and a small ε₂.", "From 2.13 eV to 3.38 eV, ε₁ is negative for one polarisation and positive for another, and that is the widest of several such stretches. But to count as hyperbolic it has to be larger in size than ε₂ in both, and no such range is 0.05 eV wide. Within that stretch it comes nearest at 2.60 eV, where ε is −2.2 + 13i across c and 2.9 + 11i along c."]}, "run_times": {"this_property": ["r²SCAN single point with independent-particle optics (10 atoms, 294 k-points, 147-point k-mesh for the optics, 170 bands, k·p interpolation between the k-points): 1.9 min on 4 vCPUs (AMD EPYC)."]}}